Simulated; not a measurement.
{"material": "amorphous Hf₂Si₂O₅N₂", "defect": "Ti in place of Hf", "method": "These results are calculated by density functional theory, in the hybrid HSE06 unless a key names another functional. The film is modelled by 6 periodic cells, with no surface, which were chosen from 12 for a low energy, a wide gap and few dangling bonds. First the learned potential PET-MAD-S 1.6 quenched them from the melt at about 70 K/ps, with springs to keep hot anions from pairing. r²SCAN then aged each by keeping whichever of over 100 local disturbances lowered it, and r²SCAN+rVV10 relaxed it to zero stress. Plain r²SCAN then relaxed its atoms once more. Each site is a random Hf atom of a cell. The film only relaxes about the defect, and isn't melted or annealed with it, so an impurity that was there during growth may be bonded otherwise. Our plane-wave PAW DFT code relaxed each charge at fixed volume and spin, first in r²SCAN (500 eV) from distorted starts and from the neighbouring charges' structures, and then in HSE06 (450 eV) from the best of those, at Γ. Spin–orbit coupling and zero-point motion are left out. Charged cells have Kumagai and Oba's correction, and vertical levels that of Gake et al., both in our own code, with the film's dielectric constants from perturbation theory in r²SCAN, at Γ in one to three of its cells.", "known_error": "In our tests, mostly on vacancies, H and main-group guests in oxides and nitrides, a site's thermodynamic level in HSE06 moved by 0.05 eV in VASP at the same structures (root mean square), by 0.2 in a cell four times as large, and by 0.2 with 60% more starts, which moved a mean of six sites by 0.1. Most hardly moved, and a few by 1 eV or more. Those starts moved HSE06's vertical levels by 0.4 eV, and formation energies in both HSE06 and r²SCAN by 0.2, apart from two sites in Si₃N₄. Where we compared them, HSE06's gaps of such cells lay from about 1.5 eV under measured ones (SiO₂ and AlN) to about 1 over (Nb₂O₅), so whether a level near an edge is in a real film's gap isn't settled.", "check_against_measurements": "We found no measured level of an identified defect in an amorphous nitride. In HSE06, eleven vertical levels in amorphous oxides were 0.9 eV from measured absorption, photoemission and detrapping energies (root mean square), which misses our bar of 0.6, though an absorption also has the attraction that these leave out. The error in a change was 1.2 eV, against 2.1 for predicting none. HSE06's thermodynamic levels in two silicate glasses failed against redox potentials in melts: under 80% of pairs were in order, and changes were worse than predicting none. A melt compensates each charge and these cells don't, and the errors follow the defect's charge, by about 1 eV for each unit.", "definitions": "A level is the Fermi level at which two relaxed charges are equal in energy, whatever barrier lies between them. A vertical level keeps the atoms of its first charge, and has no attraction between electron and hole. Each method's edges are its own highest filled and lowest empty levels of the same cell with nothing added. They can be tail states, and they and the film's own traps can lie on the miscoordinated atoms that a fast quench leaves. U is the level at which a charge gains an electron less that at which it loses one. It is given only at sites where every carrier is on or beside the defect, and the spin on the Ti changes in both steps with no bond between anions made or broken, so its mean needn't be the difference of the mean levels. A carrier counts as spread if under about half of it lies in a sphere of 15 atoms' volume. So small a cell can't hold a shallow, hydrogen-like state. A state with no unpaired electron is spin-restricted. Each method has its own state of each charge, which is the lowest that it found, except that one with a spread carrier has to be 0.7 eV lower to count, and one with a carrier trapped elsewhere 0.5 eV. Charges that weren't tried can be lower, as the film itself can trap further carriers. A bond is any contact within 0.45 Å of the covalent radii's sum that no third atom bridges at over 80°. Formation energies have the Fermi level at the method's own valence edge, and exchange atoms with ω-Ti and hcp Hf. They leave out what the glass itself gained, where undoing the defect shows a gain. If the Ti held all the change, its formal valence would be the charge plus 4. An atom's spin or share is that in its Voronoi cell.", "charges_tried": ["+1", "0", "−1", "−2"], "site": "1 of 6", "place_angstrom": [0.85, 6.94, 5.87], "bonds_of_the_Hf_that_was_there_in_r2scan": "N at 2.09, O at 2.10, N at 2.11, N at 2.13, O at 2.29, N at 2.39 Å", "the_host_cells_atoms_by_number_of_bonds_in_r2scan": {"Hf": {"5": 2, "6": 12, "7": 4, "8": 2}, "N": {"3": 13, "4": 7}, "O": {"2": 14, "3": 32, "4": 4}, "Si": {"4": 19, "5": 1}}, "structure_before_relaxing_made_from_the_r2scan_host": {"lattice_angstrom": [[10.863, -0.011, -0.057], [-0.015, 11.334, -0.1], [-0.055, -0.101, 10.907]], "positions_angstrom": {"Hf1": [5.56, 5.99, 1.09], "Hf2": [10.49, 3.2, 0.88], "Hf3": [9.52, 10.22, 4.13], "Hf4": [1.74, 9.05, 3.22], "Hf5": [0.62, 1.36, 3.34], "Hf6": [0.44, 8.53, 8.6], "Hf7": [5.23, 2.88, 7.37], "Hf8": [8.93, 10.75, 7.78], "Hf9": [5.59, 2.89, 0.11], "Hf10": [8.07, 7.49, 9.51], "Hf11": [2.62, 6.98, -0.05], "Hf12": [9.38, 11.02, 0.49], "Hf13": [4.26, 0.03, 8.98], "Hf14": [10.67, 5.39, 9.51], "Hf15": [6.47, 11.1, 5.69], "Hf16": [3.27, 2.99, 2.27], "Hf17": [4.59, 8.29, 8.82], "Hf18": [2.56, 3.46, 9.36], "Hf19": [7.2, 9.18, 2.26], "N20": [7.0, 2.75, 9.11], "N21": [5.1, 4.14, 2.03], "N22": [2.23, 5.58, 9.17], "N23": [4.67, 9.85, 10.13], "N24": [9.68, 6.85, 2.06], "N25": [2.04, 5.26, 6.29], "N26": [10.22, 7.36, 10.27], "N27": [6.91, 11.38, 7.78], "N28": [9.02, 3.53, 5.25], "N29": [5.99, 0.71, 10.44], "N30": [1.25, 2.93, 7.61], "N31": [9.37, 4.76, 0.18], "N32": [6.93, 4.03, 6.92], "N33": [4.03, 9.88, 7.51], "N34": [10.29, 5.86, 4.64], "N35": [5.71, 10.43, 1.79], "N36": [9.92, 0.91, 4.51], "N37": [3.99, 7.01, 7.16], "N38": [10.77, 8.49, 4.27], "N39": [1.44, 8.73, 6.78], "O40": [5.97, 8.06, 5.44], "O41": [4.52, 6.98, 10.51], "O42": [7.49, 5.12, 2.25], "O43": [2.63, 1.54, 3.88], "O44": [8.59, 0.45, 9.8], "O45": [7.48, 9.78, 0.13], "O46": [3.98, 4.35, 7.9], "O47": [4.36, 6.35, 4.48], "O48": [6.58, 3.48, 4.19], "O49": [6.21, 7.43, 2.85], "O50": [7.31, 10.29, 3.91], "O51": [8.21, 5.63, 8.79], "O52": [10.8, 1.52, 9.41], "O53": [7.52, 6.92, 0.5], "O54": [7.28, 5.79, 4.95], "O55": [7.12, 2.6, 1.53], "O56": [4.32, 2.18, 9.01], "O57": [5.87, 4.69, 10.51], "O58": [2.36, 0.46, 9.53], "O59": [0.76, 3.68, 10.27], "O60": [2.21, 8.35, 9.6], "O61": [2.5, 11.21, 5.72], "O62": [3.27, 2.7, 5.91], "O63": [0.99, 5.91, 0.66], "O64": [4.84, 1.06, 6.47], "O65": [6.5, 8.06, 8.6], "O66": [8.31, 7.91, 4.08], "O67": [3.19, 10.23, 2.58], "O68": [10.83, 6.69, 7.71], "O69": [9.93, 1.3, 1.49], "O70": [3.46, 3.32, 0.24], "O71": [1.38, 2.49, 1.76], "O72": [0.21, 10.65, 8.16], "O73": [9.12, 9.87, 2.11], "O74": [4.37, 1.33, 1.89], "O75": [9.16, 8.94, 8.51], "O76": [7.44, 1.4, 5.53], "O77": [3.6, 6.52, 1.88], "O78": [3.47, 8.83, 5.09], "O79": [0.75, 3.29, 4.92], "O80": [4.76, 11.59, 4.2], "O81": [8.56, 10.22, 5.97], "O82": [10.22, 3.71, 2.81], "O83": [2.68, 4.52, 3.42], "O84": [9.56, 3.7, 8.35], "O85": [0.22, 10.55, 10.66], "O86": [1.2, 8.28, 1.44], "O87": [1.98, 7.05, 3.89], "O88": [0.59, 10.74, 3.11], "O89": [9.6, 1.49, 7.09], "Si90": [9.81, 7.2, 3.74], "Si91": [3.15, 6.04, 3.4], "Si92": [1.84, 3.57, 6.14], "Si93": [4.4, 7.53, 5.61], "Si94": [0.8, 0.15, 9.53], "Si95": [2.78, 9.71, 6.39], "Si96": [9.0, 1.84, 5.51], "Si97": [4.45, 11.24, 2.57], "Si98": [10.89, 7.21, 0.93], "Si99": [6.84, 7.2, 4.36], "Si100": [6.62, 3.7, 2.58], "Si101": [10.59, 2.44, 8.05], "Si102": [8.58, 5.79, 1.21], "Si103": [3.05, 5.69, 7.61], "Si104": [5.96, 10.59, 0.13], "Si105": [7.14, 1.05, 9.25], "Si106": [7.87, 4.06, 8.36], "Si107": [10.3, 4.21, 4.35], "Si108": [3.53, 1.07, 5.26], "Si109": [7.45, 4.24, 5.35], "Ti110": [0.85, 6.94, 5.87]}}, "gap_in_hse06_ev": 4.63, "gap_in_r2scan_ev": 3.72, "levels": [{"charges": "+1/0", "above_valence_edge_in_hse06_ev": 0.74, "below_conduction_edge_in_hse06_ev": 3.89, "above_valence_edge_in_r2scan_ev": 0.23, "notes_on_hse06": ["Here the spin changes on the atoms beside the Ti, and hardly on the Ti itself."]}, {"charges": "0/−1", "above_valence_edge_in_hse06_ev": 3.05, "below_conduction_edge_in_hse06_ev": 1.58, "above_valence_edge_in_r2scan_ev": 2.74}, {"charges": "−1/−2", "above_valence_edge_in_hse06_ev": 4.51, "below_conduction_edge_in_hse06_ev": 0.12, "above_valence_edge_in_r2scan_ev": 3.82}], "vertical_levels": [{"from_charge": "+1", "to_charge": "0", "above_valence_edge_in_hse06_ev": 1.95, "below_conduction_edge_in_hse06_ev": 2.69}, {"from_charge": "0", "to_charge": "+1", "above_valence_edge_in_hse06_ev": -0.29, "below_conduction_edge_in_hse06_ev": 4.92, "notes_on_hse06": ["Here it lies within the valence band."]}, {"from_charge": "0", "to_charge": "−1", "above_valence_edge_in_hse06_ev": 4.09, "below_conduction_edge_in_hse06_ev": 0.54}, {"from_charge": "−1", "to_charge": "0", "above_valence_edge_in_hse06_ev": 2.06, "below_conduction_edge_in_hse06_ev": 2.57}, {"from_charge": "−2", "to_charge": "−1", "above_valence_edge_in_hse06_ev": 3.56, "below_conduction_edge_in_hse06_ev": 1.07}], "u_by_charge_in_hse06_ev": {"−1": 1.46}, "states_in_hse06": [{"charge": "+1", "unpaired_electrons": 1, "carriers": "on or beside the defect", "lowest_of_the_charges_tried_at_fermi_levels": "below 0.74 eV", "formation_energy_in_r2scan_ev": 1.0, "correction_included_in_hse06_ev": -0.03, "bonds_of_the_added_Ti": "N at 1.92, N at 1.94, O at 1.95, N at 2.11, O at 2.29, N at 2.46 Å", "atoms_with_most_spin": [{"atom": "N39", "spin": 0.8, "from_the_added_atom_angstrom": 2.1, "bonds": "Si at 1.77, Ti at 2.11, Hf at 2.27 Å"}, {"atom": "N37", "spin": 0.1, "from_the_added_atom_angstrom": 3.3, "bonds": "Si at 1.69, Si at 1.70, Hf at 2.20 Å"}], "unpaired_electrons_tried_in_either_method": [1], "starts": {"HSE06": 3, "r²SCAN": 9}, "largest_force_ev_per_angstrom": 0.027, "relaxed_positions_of_atoms_that_moved_over_0.15_angstrom": {"N37": [3.85, 7.07, 7.15], "N39": [1.55, 8.62, 6.69], "O52": [10.83, 1.41, 9.3], "O72": [0.27, 10.51, 8.08], "O82": [10.18, 3.86, 2.83]}}, {"charge": "0", "unpaired_electrons": 0, "lowest_of_the_charges_tried_at_fermi_levels": "above 0.74 eV and below 3.05 eV", "formation_energy_in_r2scan_ev": 1.23, "bonds_of_the_added_Ti": "N at 1.94, O at 1.94, N at 1.98, N at 2.01, O at 2.41, N at 2.49 Å", "unpaired_electrons_tried_in_either_method": [0], "starts": {"HSE06": 1, "r²SCAN": 7}, "largest_force_ev_per_angstrom": 0.021, "relaxed_positions_of_atoms_that_moved_over_0.15_angstrom": {"N39": [1.47, 8.55, 6.7], "O82": [10.2, 3.87, 2.83]}}, {"charge": "−1", "unpaired_electrons": 1, "carriers": "on or beside the defect", "lowest_of_the_charges_tried_at_fermi_levels": "above 3.05 eV and below 4.51 eV", "formation_energy_in_r2scan_ev": 3.97, "correction_included_in_hse06_ev": 0.32, "bonds_of_the_added_Ti": "N at 2.00, N at 2.10, N at 2.13, O at 2.20, O at 2.26, N at 2.41 Å", "atoms_with_most_spin": [{"atom": "Ti110", "spin": 0.91}], "unpaired_electrons_tried_in_either_method": [1], "starts": {"HSE06": 1, "r²SCAN": 8}, "largest_force_ev_per_angstrom": 0.03}, {"charge": "−2", "unpaired_electrons": 2, "carriers": "on or beside the defect", "lowest_of_the_charges_tried_at_fermi_levels": "above 4.51 eV", "formation_energy_in_r2scan_ev": 7.79, "correction_included_in_hse06_ev": 0.92, "bonds_of_the_added_Ti": "N at 2.14, N at 2.17, N at 2.17, O at 2.29, O at 2.35, N at 2.43 Å", "atoms_with_most_spin": [{"atom": "Ti110", "spin": 1.56}], "other_minima": [{"uncorrected_energy_over_this_in_hse06_ev": 0.69, "unpaired_electrons": 0}], "unpaired_electrons_tried_in_either_method": [0, 2], "starts": {"HSE06": 2, "r²SCAN": 14}, "largest_force_ev_per_angstrom": 0.038, "relaxed_positions_of_atoms_that_moved_over_0.15_angstrom": {"Hf6": [0.46, 8.42, 8.43], "O68": [10.81, 6.55, 7.83], "O72": [0.12, 10.61, 8.27], "O75": [9.14, 8.83, 8.37], "O85": [0.22, 10.65, 10.79]}}]}